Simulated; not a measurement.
{"formula": "GaAs", "crystal": "GaAs", "space_group": "F-43m", "property": "how much a point defect lowers the lattice thermal conductivity", "of": {"defect": "Pt on Ga's site", "site": "4a (0, 0, 0)", "charge": 1, "unpaired_electrons": 0, "guest's_distance_from_that_site_in_r²SCAN_Å": 0.15, "masses_amu": {"Pt": 195.1, "Ga": 69.7}, "1e20_per_cm3_as_percent_of_the_atoms": 0.23}, "series": ["Defects on Ga's site in GaAs, at a charge of +1, as scatterers of heat", "Pt on Ga's site in GaAs, at each charge, as a scatterer of heat", "Pt on Ga's site in different crystals, at a charge of +1, as a scatterer of heat"], "method": {"programs": "VASP 6.6.1 for the forces, phono3py 4.13 for three-phonon scattering and the Boltzmann equation, FourPhonon 1.3 for four-phonon scattering, and our own scripts for the sum over the three lowest branches, isotope scattering (by Tamura's formula), relaxations, force constants and T-matrix", "steps": ["The defect's spin and starting structure were taken from a separate search of ours in VASP, among several structures.", "It was relaxed in r²SCAN in supercells of 64 and 216 sites, and from r²SCAN's structure in HSE06 and in PBEsol in 64, each at that method's own lattice constants, in a uniform background charge. Since one k-point can distort a defect in the small supercell, r²SCAN relaxed it there with 4 symmetric ones, and the force that one alone then leaves was taken out of the other two methods' relaxations. Its distances and stretching constants are given for the large supercell in r²SCAN, and for the small one in the other two.", "In each of those, force constants were calculated for the guest and its first neighbours, and for any far-moved or spin-bearing atoms and their neighbours, by moves of ±0.02 Å, with symmetry used for equivalent atoms. In r²SCAN's small supercell that was done for the nearest 17 atoms, out to about the second neighbours, and every method takes the outer ones' part from there. HSE06 and PBEsol take the change from the small supercell to the large one from r²SCAN. Further out, to about 11 Å, the change in the force constants comes from the defect's strain and the pure crystal's third-order constants.", "Each phonon's rate of scattering is the T-matrix's, which holds to all orders for one defect in an endless crystal (after Mingo and others, 2010). It's averaged over the defect's orientations, multiplied by the concentration, and added to the phonon's other rates. A rate that is given for a frequency is a weighted mean over the phonons within about 12% of it, each scaled to it as the fourth power (or within about 20% and as the square, for the pure crystal's). So near a sharp resonance it can be far from the rate at that very frequency. Mass and bonds interfere, so their separate parts don't add up to the whole. A resonance here is a frequency at which one scattering channel's phase shift rises through an odd multiple of π/2, where that channel scatters as strongly as it can. It may be sharp or very broad, and is counted only if the shift goes on by at least 0.1π before it falls back. The shifts are found with the crystal's spectrum smoothed over about 0.2% of its highest frequency, so a resonance that needs a sharper feature of that spectrum, such as a flat band's edge, isn't counted. In 200 tests on coarser grids of frequencies and wavevectors, 96% gave the same result within 3%. In the others the lowest resonance moved by up to 60%, or was found on only one grid.", "The pure crystal was relaxed in each method, at 0 K and with no thermal expansion. HSE06's was relaxed in r²SCAN with the hybrid's change in the forces and stress added, as found in a supercell of 64 atoms.", "Its harmonic force constants come from moving each atom by ±0.02 Å, in r²SCAN in a supercell of 216 atoms. HSE06's and PBEsol's are those, plus the method's own difference from r²SCAN in 64 atoms. Each supercell has one k-point, away from Γ, and a cutoff of 420 eV. The host's Ga has its d shell in the PAW core. The dipoles' long-range part has VASP's Born charges in PBEsol, and the electronic permittivity in r²SCAN from our DFT code. It's multiplied by 1.01 in HSE06 and 0.88 in PBEsol, as fitted to their distant force constants.", "Its third- and fourth-order constants were fitted to the forces in small, randomly shaken supercells, in r²SCAN and in PBEsol. HSE06 has no fit of its own. It takes r²SCAN's, with the third order multiplied by 1.03, the ratio of the two methods' cubic forces in one shaken supercell.", "The conductivity is the lattice's alone, with three-phonon, four-phonon and natural isotope scattering, and is a mean over directions unless one is named. Relaxation times were summed over a mesh of 29,791 wavevectors, except in the three lowest branches, which our own script summed over 6,000 distinct ones that crowd towards Γ. There the three- and four-phonon rates are interpolated, with the three-phonon ones near Γ calculated on meshes two and four times as fine. For longer waves than were calculated, both are taken to fall as the square of the frequency. What the full solution of the Boltzmann equation adds to the relaxation times' result was taken from a mesh of 9,261 wavevectors, and the tunnelling between branches was added."], "known_error": "This method missed our pass mark against measurements at 300 K. For 11 impurities that give few free carriers, r²SCAN's added thermal resistivity is typically off by a factor of 1.6, either way, where the mark was 1.5. The worst three are off by 2.5 to 3, and the conductivity itself typically by 22%. Of 21 pairs of their samples that differ clearly, 15 are in the right order. A twelfth impurity gave no result. It's much worse for dopants that give free carriers. For five in Si, 3C-SiC and GaN, the measured added resistivity is typically four times r²SCAN's, and can be far more, probably because the carriers' own scattering is left out. So these values aren't those of a crystal with that many free carriers. The change in the force constants is cut off beyond the nearest atoms, in every method alike. Against r²SCAN's own forces for a frozen sound wave, on ten dopants, that put the bonds' part of the scattering off by about 10% in the middle of the acoustic band, and by a typical factor of 1.5 (2.7 at worst) at the lowest frequencies tested, either way. Against published calculations of 12 defects, r²SCAN's added resistivity is within 40% for nine. For three shallow dopants it's about two to four times smaller than theirs, which we haven't explained."}, "results": {"r²SCAN": {"mean_conductivity_at_300_K_without_free_carriers_W_per_m_K": {"pure": 43.2, "1e17 per cm³": 42.6, "1e18 per cm³": 39.6, "1e19 per cm³": 29.9, "1e20 per cm³": 14.1, "1e21 per cm³": 4.09}, "defects_per_cm3_that_lower_it_by": {"a tenth": 1.3e+18, "half": 3.4e+19}, "with_1e20_defects_per_cm3": {"fall_at_300_K_percent": 67, "added_thermal_resistivity_at_300_K_m_K_per_kW": 48, "conductivity_at_300_K_with_part_of_the_scattering_W_per_m_K": {"the change of mass alone": 26.6, "the change of the bonds alone": 16.1}, "other_conductivities_W_per_m_K": {"at 200 K": {"pure": 70.5, "with_defects": 17.7}, "at 400 K": {"pure": 30.7, "with_defects": 11.8}, "at 600 K": {"pure": 19.0, "with_defects": 8.87}, "with boundaries that limit free paths to 20 nm, at 300 K": {"pure": 7.19, "with_defects": 4.8}, "with boundaries that limit free paths to 100 nm, at 300 K": {"pure": 16.6, "with_defects": 7.87}, "with boundaries that limit free paths to 1000 nm, at 300 K": {"pure": 31.2, "with_defects": 10.2}}, "below_which_half_of_the_heat_is_carried_by_relaxation_times_at_300_K": {"frequency_THz": {"pure": 1.8}, "free_path_nm": {"pure": 190}}, "mean_scattering_rates_of_phonons_at_300_K_per_ns": {"0.5 THz": {"by_the_defects": 3.2, "by_their_mass_alone": 0.039, "by_their_bonds_alone": 3.1, "in_the_pure_crystal": 2.2}, "1 THz": {"by_the_defects": 300, "by_their_mass_alone": 1.1, "by_their_bonds_alone": 280, "in_the_pure_crystal": 4.8}, "1.5 THz": {"by_the_defects": 80, "by_their_mass_alone": 23, "by_their_bonds_alone": 99, "in_the_pure_crystal": 9.0}, "2 THz": {"by_the_defects": 85, "by_their_mass_alone": 63, "by_their_bonds_alone": 56, "in_the_pure_crystal": 30}, "3 THz": {"by_the_defects": 68, "by_their_mass_alone": 24, "by_their_bonds_alone": 71, "in_the_pure_crystal": 49}, "4 THz": {"by_the_defects": 53, "by_their_mass_alone": 9.0, "by_their_bonds_alone": 12, "in_the_pure_crystal": 85}}}, "lowest_resonance": {"frequency_THz": 0.93}, "the_guest's_neighbours": [{"to": "2 As", "distance_Å": 2.41, "stretching_constant_eV_per_Å2": 7.5}, {"to": "2 As", "distance_Å": 2.43, "stretching_constant_eV_per_Å2": 6.7}], "Ga's_neighbours_in_the_pure_crystal": [{"to": "4 As", "distance_Å": 2.46, "stretching_constant_eV_per_Å2": 5.9}], "principal_stiffnesses_against_moving_that_atom_alone_eV_per_Å2": {"Pt": [10.3, 11.9, 13.3], "Ga in the pure crystal": [9.6, 9.6, 9.6]}}, "HSE06": {"no_result": "Relaxed in HSE06 with one k-point, an atom moved 0.18 Å from its place in r²SCAN. But with the effect of 4 symmetric k-points added, as found in r²SCAN, the structure that it reached lies 0.129 eV above its unrelaxed start. This defect's state depends on the k-points, though, and the symmetric ones can then hide a real distortion. So we can't tell whether that move is real, and no values are given."}, "PBEsol": {"no_result": "By the symmetry of its structure in PBEsol, some of the guest's principal stiffnesses should be equal, but they came out 24% apart. So the force constants that PBEsol takes from r²SCAN don't fit that structure, and no values are given."}}, "agreement": "Fewer than two methods gave a result, so there's nothing to compare.", "structure": {"host": {"cell_in_Å": {"r²SCAN": {"a": 5.672}, "HSE06": {"a": 5.667}, "PBEsol": {"a": 5.683}}, "sites_in_r²SCAN": [["Ga", "4a", 0.0, 0.0, 0.0], ["As", "4c", 0.25, 0.25, 0.25]], "starting_structure": "a measured one from the Crystallography Open Database"}, "the_guest's_place_in_r²SCAN_as_fractions_of_the_cell": [0.995, 0.995, 0.025], "nearby_atoms_in_r²SCAN_in_Å_from_the_guest_with_x_along_a_and_y_in_the_plane_of_a_and_b": [["Pt", 0.0, 0.0, 0.0], ["As", 1.51, 1.51, 1.11], ["As", -1.47, -1.47, 1.21], ["As", -1.29, 1.41, -1.5], ["As", 1.41, -1.29, -1.5], ["Ga", 2.85, 0.03, 2.64], ["Ga", 0.03, 2.84, 2.64], ["Ga", 0.0, -2.82, 2.68], ["Ga", -2.82, 0.0, 2.68], ["Ga", 2.85, -2.79, -0.11], ["Ga", -2.79, 2.85, -0.11], ["Ga", -2.78, 0.0, -2.93], ["Ga", 0.0, -2.78, -2.93], ["Ga", -2.9, -2.9, -0.13], ["Ga", 0.06, 2.87, -2.96], ["Ga", 2.87, 0.06, -2.96], ["Ga", 2.96, 2.96, -0.18]]}, "notes": {"on all the methods": ["These values are for this defect alone, spread at random, with no clusters or precipitates. The higher concentrations may be far more than the crystal can dissolve.", "A charged defect comes with free carriers or with other defects that balance its charge, and their own scattering is left out, as is any heat that carriers conduct. For a shallow dopant, the free carriers can scatter more than the dopant does.", "The charge's pull on the ions is included only within the supercell. In 16 tests in r²SCAN, carrying it on to 11 Å by Coulomb's law typically raised the added resistivity by about 10% (from −4 to +21%), so it's probably a little low here, unless other charges screen that pull. The rates at the lowest frequencies typically rose by half, and at most nearly threefold, while some others fell. In 56 more tests it moved the lowest resonance by over 10% in about a tenth, and at most by a factor of two.", "Spin–orbit coupling is left out.", "In r²SCAN, the added resistivity at 1e20 per cm³ changes by 0.8% without the finest mesh of wavevectors, by relaxation times, and by 2.8% if the second neighbours' own force constants come from the strain alone.", "The pure crystal's own force constants and scattering rates were calculated once beforehand, in 113 core-hours, which the runs below leave out.", "VASP prints its BRMIX warning once in a charged cell's first, rough run, since that starts from neutral atoms' density. That one is harmless."], "on r²SCAN": ["Its own relaxation had first stopped on a saddle point, as its force constants showed. Pushed off that and relaxed again, it ended 0.007 eV lower, and that is the structure used.", "Its highest filled level lies only 0.34 eV below the lowest empty one of that spin. The force constants are sensitive to that gap, and phonons may also scatter by exciting the electrons, which is left out."]}, "run_times": ["r²SCAN relaxation in VASP, 7 runs (64 to 216 atoms): 126 to 1,761 s each on 32 vCPUs (AMD EPYC, Intel Xeon).", "r²SCAN relaxation in VASP, 2 runs (64 atoms): 78 to 79 s each on 16 vCPUs (AMD EPYC).", "r²SCAN force constants in VASP, 3 runs (64 atoms): 576 to 2,639 s each on 16 vCPUs (AMD EPYC, Intel Xeon).", "the change in the force constants, and the supercell's stability, 10 runs: 2 to 3 s each on 4 vCPUs (AMD EPYC, Intel Xeon).", "r²SCAN force constants in VASP, 9 runs (216 atoms): 948 to 3,853 s each on 32 vCPUs (AMD EPYC, Intel Xeon).", "the T-matrix, and the Boltzmann equation in phono3py, 3 runs: 307 to 440 s each on 16 vCPUs (AMD EPYC, Intel Xeon).", "the scattering's phase shifts, for any resonances, 3 runs: 66 to 90 s each on 16 vCPUs (AMD EPYC, Intel Xeon).", "HSE06 relaxation in VASP, 6 runs (64 atoms): 228 to 1,569 s each on 16 vCPUs (AMD EPYC, Intel Xeon).", "HSE06 force constants in VASP, 3 runs (64 atoms): 1,218 to 2,421 s each on 16 vCPUs (AMD EPYC).", "PBEsol relaxation in VASP, 2 runs (64 atoms): 127 to 162 s each on 16 vCPUs (AMD EPYC, Intel Xeon).", "PBEsol force constants in VASP, 2 runs (64 atoms): 234 to 245 s each on 16 vCPUs (AMD EPYC)."]}